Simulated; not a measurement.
{"title": "Oxidant's insertion, on hydroxylated α-Al₂O₃(0001), with 15.3 bridging OH per nm²: first AlMe₃ monomer binds at O–H and loses Me as CH₄; and in this step H₂O₂ puts one oxygen into the grafted atom's bond to Me", "sort": "oxidant's insertion", "process": "Steps of this sort occur in a co-reactant's half-cycle of atomic layer deposition. These molecules and this surface are one of many combinations that were calculated for comparison, and need not be a working process.", "equation": "O–AlMe₂* + H₂O₂ → O–AlMe(OMe)* + H₂O", "notation": "A star marks what is bound to the surface. The atoms before a grafted atom count the surface's hydrogens that its ligands have taken, and it may be bonded to more. Me is methyl.", "surface": "hydroxylated α-Al₂O₃(0001), with 15.3 bridging OH per nm², carrying the product of O–H* + AlMe₃ → O–AlMe₂* + CH₄. Its Al atom is bonded to one O and one OH of the face's own", "molecules": ["AlMe₃, trimethylaluminium (TMA)", "H₂O₂, hydrogen peroxide"], "series": [{"series": "on several surfaces: first AlMe₃ monomer binds at X–H and loses Me as CH₄; and in this step H₂O₂ puts one oxygen into the grafted atom's bond to Me", "what_changes": "the surface", "here": "hydroxylated α-Al₂O₃(0001), with 15.3 bridging OH per nm²"}, {"series": "on hydroxylated α-Al₂O₃(0001), with 15.3 bridging OH per nm²: first AlL₃ binds at O–H and loses L as HL; and in this step H₂O₂ puts one oxygen into the grafted atom's bond to L", "what_changes": "the ligand L", "here": "Me"}, {"series": "on hydroxylated α-Al₂O₃(0001), with 15.3 bridging OH per nm²: first a precursor of Al binds at O–H and loses Me as CH₄; and in this step H₂O₂ puts one oxygen into the grafted atom's bond to Me", "what_changes": "the rest of the precursor", "here": "AlMe₃ monomer"}, {"series": "on hydroxylated α-Al₂O₃(0001), with 15.3 bridging OH per nm²: first AlMe₃ monomer binds at O–H and loses Me as CH₄; and in this step a molecule puts one oxygen into the grafted atom's bond to Me", "what_changes": "the molecule", "here": "H₂O₂"}], "method": {"slab": "The slab was cut from the bulk crystal, with 4 Al–O₃–Al layers, of which the lowest is held. Each outer Al was replaced by three H. Its back is bare and relaxed. The cell has r²SCAN+rVV10's own lattice constants. For this record DFT relaxed all but the 35 held atoms of the slab's 162 (Al₅₀C₂H₂₆O₈₄), in a periodic cell of 12.58 by 12.58 Å at 120° (1.37 nm²) that is 25 Å high.", "dft": "Plane-wave PAW DFT in our DFT code, with a cutoff of 540 eV (around which the plane waves fade out), the Γ point alone, Gaussian smearing of 0.01 eV and a dipole correction. Each gas is one molecule in a box, at the same cutoff. Structures were converged on r²SCAN+rVV10's own forces, to 0.03 eV/Å unless a doubt says otherwise, by our optimiser, in which a learned potential only chooses the next point. Each energy is then a single point with a search for lower electronic states, magnetic ones included. The values in HSE06-D3(BJ), rev-vdW-DF2, RPBE and ωB97M-V are such single points on r²SCAN+rVV10's structures, and not those methods' own minima or saddles. RPBE has no dispersion term, so can put a state that dispersion binds, as it does a large adsorbed molecule, far too high.", "search": "Paths were searched with the potential PET-MAD (PET-MAD-S 1.6, learned from r²SCAN without spin), with D3(BJ) added. From 2 choices of reacting atoms it relaxed 342 poses with the bonds half made, tried to climb from 35 of them to saddles, and drove the bonds from 20 other starts, and found 9 paths, repeats included. A second learned potential made 184 further searches for saddles and relaxed 200 poses of the adsorbed gas. 8 of the lowest paths were then tried in DFT. The record gives one that runs downhill from the gas if there is one, and otherwise the lowest, preferring those without side reactions. Each saddle has a negative curvature in DFT, and was followed down on both sides. A lower path, or another reaction altogether, may exist. Any barrier between the gas and the path's start wasn't searched for in DFT.", "zero_point_terms": "They are harmonic, from the vibrations of 16 atoms at and around the reacting bonds, with all the others held. Each is for r²SCAN+rVV10's own states, and needn't suit a method whose value is between others.", "warnings": "The optimiser's points go through the program's interface for dynamics, which can warn of a trajectory's energy whenever the search jumps to an unrelated structure. A real change of electronic state at a given structure shows against its single point, and is then listed as a doubt."}, "known_errors": ["This sort of step hasn't been checked against measurements. Where 17 of our saddles' energies from the gas were set against experiments, mostly for small molecules on silicon and metals, r²SCAN+rVV10 was off by 0.38 eV on average (70% of their mean size), and too low in 16. On the same structures the error was 0.30 eV (55%) in rev-vdW-DF2, 0.28 eV (51%) in RPBE.", "In 97 random steps of this kind, searched with one potential, a second search with twice the tries found a path more than 0.1 eV lower, or one with no barrier, in 16, where barriers averaged 0.9 eV. Three slower ones hadn't ended, and neither search can find a mechanism that wasn't among its routes.", "On our structures, mostly of non-metals, VASP's single points repeated 133 of r²SCAN+rVV10's barriers to 0.008 eV on average (1% of their mean size), and 159 reaction energies to 0.012 eV (1%). A finer k-mesh moved such values by under 0.01 eV on average (under 1%), and by 0.17 eV at most.", "Energies are electronic ones, extrapolated to no smearing, with no zero-point, thermal or entropy terms and no spin–orbit coupling. They hold for this slab and coverage, and the slab's size wasn't varied for this case."], "reacting_bonds": {"site_and_mechanism": "with the oxygen entering the bond", "bonds_to_form": ["Al154–O163", "C159–O163", "H165–O164"], "bonds_to_break": ["Al154–C159", "O163–O164", "O163–H165"]}, "outcome": "One saddle was found on the path. The path's largest rise is from the path's end to the products apart.", "values": [{"quantity": "barrier", "definition": "The energy of the saddle less that of the path's start.", "eV": {"r²SCAN+rVV10": 0.35, "HSE06-D3(BJ)": 0.68, "rev-vdW-DF2": 0.2, "RPBE": 0.16, "ωB97M-V": 0.88}, "agreement": "The slab's 4 methods with dispersion span 0.68 eV, or 194% of r²SCAN+rVV10's value.", "zero_point_term_to_add_eV": {"r²SCAN+rVV10": -0.07}}, {"quantity": "saddle's energy from the gas", "definition": "The energy of the saddle less that of the reactants apart. It's negative where the saddle lies below the gas's level.", "eV": {"r²SCAN+rVV10": -0.5, "HSE06-D3(BJ)": 0.0, "rev-vdW-DF2": -0.51, "RPBE": 0.23, "ωB97M-V": 0.12}, "agreement": "The slab's 4 methods with dispersion disagree on the sign, and span 0.63 eV, or 126% of r²SCAN+rVV10's value. RPBE, without dispersion, has the opposite sign to r²SCAN+rVV10.", "zero_point_term_to_add_eV": {"r²SCAN+rVV10": 0.02}}, {"quantity": "reverse barrier", "definition": "The energy of the saddle less that of the path's end.", "eV": {"r²SCAN+rVV10": 4.29, "HSE06-D3(BJ)": 4.71, "rev-vdW-DF2": 4.08, "RPBE": 4.16, "ωB97M-V": 4.89}, "agreement": "The slab's 4 methods with dispersion span 0.81 eV, or 19% of r²SCAN+rVV10's value.", "zero_point_term_to_add_eV": {"r²SCAN+rVV10": -0.12}}, {"quantity": "largest rise", "definition": "Each method's own largest rise from one state to a later one, between the reactants and the products, among the states that it calculated. In r²SCAN+rVV10 it's from the path's end to the products apart.", "eV": {"r²SCAN+rVV10": 0.76, "HSE06-D3(BJ)": 0.7, "rev-vdW-DF2": 0.72, "RPBE": 0.3, "ωB97M-V": 0.88}, "agreement": "The slab's 4 methods with dispersion span 0.18 eV, or 24% of r²SCAN+rVV10's value.", "zero_point_term_to_add_eV": {"r²SCAN+rVV10": -0.09}}, {"quantity": "adsorption energy", "definition": "The energy of the path's start less that of the reactants apart. It's negative where the gas binds, before it reacts. Only places near the reacting sites were searched.", "eV": {"r²SCAN+rVV10": -0.85, "HSE06-D3(BJ)": -0.68, "rev-vdW-DF2": -0.7, "RPBE": 0.07, "ωB97M-V": -0.76}, "agreement": "The slab's 4 methods with dispersion agree on the sign, and span 0.17 eV, or 20% of r²SCAN+rVV10's value. RPBE, without dispersion, has the opposite sign to r²SCAN+rVV10.", "zero_point_term_to_add_eV": {"r²SCAN+rVV10": 0.08}}, {"quantity": "reaction energy", "definition": "The energy of the products apart less that of the reactants apart. It's negative where the step releases energy. The surface after was relaxed from this path's end, and may not be in its lowest form.", "eV": {"r²SCAN+rVV10": -4.04, "HSE06-D3(BJ)": -4.01, "rev-vdW-DF2": -3.87, "RPBE": -3.63, "ωB97M-V": -4.08}, "agreement": "The slab's 4 methods with dispersion agree on the sign, and span 0.21 eV, or 5% of r²SCAN+rVV10's value. RPBE, without dispersion, has the same sign as r²SCAN+rVV10.", "zero_point_term_to_add_eV": {"r²SCAN+rVV10": 0.04}}, {"quantity": "reaction energy to the lowest product found", "definition": "The same equation's energy, to the lowest product of a separate search over sites and conformers, which a learned potential proposed and DFT relaxed. No path to that product was calculated. This case's series take this value. Its route or site, before it relaxed: with the oxygen entering the bond. In it Al154 is bonded to O163, O114, O128 and C155; C159 is bonded to H161, H162, H160 and O163; O163 is bonded to C159 and Al154.", "eV": {"r²SCAN+rVV10": -4.19, "HSE06-D3(BJ)": -4.17, "rev-vdW-DF2": -4.05, "RPBE": -3.84, "ωB97M-V": -4.21}, "agreement": "The slab's 4 methods with dispersion agree on the sign, and span 0.16 eV, or 4% of r²SCAN+rVV10's value. RPBE, without dispersion, has the same sign as r²SCAN+rVV10."}, {"quantity": "reaction energy before anything leaves", "definition": "The energy of the path's end less that of the reactants apart.", "eV": {"r²SCAN+rVV10": -4.79, "HSE06-D3(BJ)": -4.71, "rev-vdW-DF2": -4.59, "RPBE": -3.93, "ωB97M-V": -4.77}, "agreement": "The slab's 4 methods with dispersion agree on the sign, and span 0.20 eV, or 4% of r²SCAN+rVV10's value. RPBE, without dispersion, has the same sign as r²SCAN+rVV10.", "zero_point_term_to_add_eV": {"r²SCAN+rVV10": 0.14}}, {"quantity": "desorption energy of what leaves", "definition": "The energy of the products apart less that of the path's end. It includes the surface's relaxation afterwards, and no barrier to it was searched for.", "eV": {"r²SCAN+rVV10": 0.76, "HSE06-D3(BJ)": 0.7, "rev-vdW-DF2": 0.72, "RPBE": 0.3, "ωB97M-V": 0.69}, "agreement": "The slab's 4 methods with dispersion agree on the sign, and span 0.07 eV, or 9% of r²SCAN+rVV10's value. RPBE, without dispersion, has the same sign as r²SCAN+rVV10.", "zero_point_term_to_add_eV": {"r²SCAN+rVV10": -0.09}}], "rate_constants": {"about": "log₁₀ of rates in s⁻¹ over one saddle at one site, by harmonic transition-state theory. Each takes its method's energies, and r²SCAN+rVV10's quantum vibrations of the atoms that the zero-point terms cover, with those under 50 cm⁻¹ raised to that. The spread is that of the methods with dispersion. It isn't the whole error, since tunnelling, other paths, anharmonic motion and the other atoms' entropy are left out. None is given where a barrier is too low for the theory, or from a molecule that the method binds by under 3kT. They haven't been checked against measurements, and aren't rates of growth or etching.", "tables": [{"of": "From the gas over the saddle. It's for a free site and an ideal gas at 1 Torr, and holds while adsorbed molecules mostly desorb again. None is given where they would mostly fill the site.", "rates": [{"celsius": 100, "log10_per_second": {"r²SCAN+rVV10": null, "HSE06-D3(BJ)": 0.8, "rev-vdW-DF2": null, "RPBE": -2.4, "ωB97M-V": -0.9}}, {"celsius": 200, "log10_per_second": {"r²SCAN+rVV10": null, "HSE06-D3(BJ)": 0.9, "rev-vdW-DF2": null, "RPBE": -1.6, "ωB97M-V": -0.5}}, {"celsius": 300, "log10_per_second": {"r²SCAN+rVV10": null, "HSE06-D3(BJ)": 1.0, "rev-vdW-DF2": null, "RPBE": -1.1, "ωB97M-V": -0.1}}, {"celsius": 400, "log10_per_second": {"r²SCAN+rVV10": 4.8, "HSE06-D3(BJ)": 1.1, "rev-vdW-DF2": 4.8, "RPBE": -0.7, "ωB97M-V": 0.1}, "spread_in_decades": 4.7}]}, {"of": "From the path's start over the saddle. The molecule can desorb instead, so this doesn't rank gases by how readily they react. Another stretch of the step rises by more than this barrier, so the whole step can be slower.", "rates": [{"celsius": 100, "log10_per_second": {"r²SCAN+rVV10": 9.3, "HSE06-D3(BJ)": 4.8, "rev-vdW-DF2": 11.4, "RPBE": null, "ωB97M-V": 2.1}, "spread_in_decades": 9.3}, {"celsius": 200, "log10_per_second": {"r²SCAN+rVV10": 10.3, "HSE06-D3(BJ)": 6.7, "rev-vdW-DF2": 11.9, "RPBE": null, "ωB97M-V": 4.5}, "spread_in_decades": 7.4}, {"celsius": 300, "log10_per_second": {"r²SCAN+rVV10": 10.9, "HSE06-D3(BJ)": 7.9, "rev-vdW-DF2": null, "RPBE": null, "ωB97M-V": 6.2}}, {"celsius": 400, "log10_per_second": {"r²SCAN+rVV10": 11.3, "HSE06-D3(BJ)": 8.8, "rev-vdW-DF2": null, "RPBE": null, "ωB97M-V": 7.3}}]}, {"of": "Backwards from the path's end over the saddle. The molecule can desorb instead, so this doesn't rank gases by how readily they react.", "rates": [{"celsius": 100, "log10_per_second": {"r²SCAN+rVV10": -44.0, "HSE06-D3(BJ)": -49.6, "rev-vdW-DF2": -41.1, "RPBE": -42.2, "ωB97M-V": -52.1}, "spread_in_decades": 11.0}, {"celsius": 200, "log10_per_second": {"r²SCAN+rVV10": -32.0, "HSE06-D3(BJ)": -36.4, "rev-vdW-DF2": -29.7, "RPBE": -30.5, "ωB97M-V": -38.3}, "spread_in_decades": 8.6}, {"celsius": 300, "log10_per_second": {"r²SCAN+rVV10": -24.1, "HSE06-D3(BJ)": -27.7, "rev-vdW-DF2": -22.3, "RPBE": -22.9, "ωB97M-V": -29.4}, "spread_in_decades": 7.1}, {"celsius": 400, "log10_per_second": {"r²SCAN+rVV10": -18.6, "HSE06-D3(BJ)": -21.7, "rev-vdW-DF2": -17.0, "RPBE": -17.6, "ωB97M-V": -23.1}, "spread_in_decades": 6.1}]}]}, "states": {"about": "All of these are r²SCAN+rVV10's, unless a key names another method. An atom's number is its place in the cell, and a bonded neighbour is any atom within about 1.3 times the sum of the covalent radii, which at a saddle can be a mere contact. Energies count from the surface before the step, with any arriving gas far away. An imaginary wavenumber is from DFT's curvature along a direction that the optimiser's model gave, so its size is a lower limit. Stiff vibrations are the harmonic ones above 1300 cm⁻¹, of the atoms around the reacting bonds alone. A slab's gap and edges are those of the whole thin slab at its k-points, surface states and underside included, so they aren't the material's own. Where a molecule has no bound empty level, its LUMO is a state of its box. The dipole is the whole cell's, and is positive where its positive end is on top.", "in_order": [{"state": "the surface before the step", "is": "a minimum", "lengths_Å": {"Al154–C159": 2.01}, "bonded_neighbours_Å": {"Al154": "O114 1.78, O128 1.89, C155 1.99, C159 2.01", "C159": "H160 1.09, H162 1.10, H161 1.10, Al154 2.01"}, "bader_charges_e": {"Al154": 2.47, "C159": -0.71}, "gap_eV": {"r²SCAN+rVV10": 5.01, "HSE06-D3(BJ)": 5.56}, "band_edges_from_the_vacuum_eV": {"r²SCAN+rVV10": {"highest_filled": -5.92, "lowest_empty": -0.91}, "HSE06-D3(BJ)": {"highest_filled": -6.51, "lowest_empty": -0.95}}, "dipole_e_Å": 0.41}, {"state": "the arriving gas", "is": "a molecule of H₂O₂", "lengths_Å": {"H165–O164": 1.88, "O163–O164": 1.45, "O163–H165": 0.97}, "stiff_vibrations_per_cm": [1332, 1444, 3758, 3761], "bonded_neighbours_Å": {"O163": "H165 0.97, O164 1.45", "O164": "H166 0.97, O163 1.45", "H165": "O163 0.97"}, "bader_charges_e": {"O163": -0.57, "O164": -0.57, "H165": 0.57}, "homo_lumo_gap_eV": {"r²SCAN+rVV10": 5.92, "HSE06-D3(BJ)": 7.33}}, {"state": "the path's start", "is": "a minimum", "energy_eV": -0.85, "lengths_Å": {"Al154–O163": 2.12, "C159–O163": 2.95, "H165–O164": 1.92, "Al154–C159": 2.02, "O163–O164": 1.46, "O163–H165": 1.0}, "bonded_neighbours_Å": {"Al154": "O114 1.86, O128 2.03, O163 2.12, O121 2.18, C159 2.02, C155 2.04", "C159": "H160 1.10, H161 1.10, H162 1.10, Al154 2.02", "O163": "H165 1.00, O164 1.46, Al154 2.12", "O164": "H166 0.98, O163 1.46", "H165": "O163 1.00"}, "bader_charges_e": {"Al154": 2.51, "C159": -0.61, "O163": -0.71, "O164": -0.61, "H165": 0.64, "sum over the atoms from the gas": -0.08}, "gap_eV": {"r²SCAN+rVV10": 3.81, "HSE06-D3(BJ)": 4.75}, "dipole_e_Å": -0.03, "other_bonds_since_the_reactants": "O121–Al154 formed"}, {"state": "the saddle", "is": "a saddle", "energy_eV": -0.5, "lengths_Å": {"Al154–O163": 1.96, "C159–O163": 2.41, "H165–O164": 1.97, "Al154–C159": 2.11, "O163–O164": 1.68, "O163–H165": 0.98}, "angles_deg": {"C159–Al154–O163": 72, "O164–O163–Al154": 121, "H165–O163–Al154": 104, "Al154–C159–O163": 51, "O164–O163–C159": 170, "H165–O163–C159": 99, "O163–O164–H165": 30, "O163–H165–O164": 59}, "imaginary_wavenumber_per_cm": 270, "bonded_neighbours_Å": {"Al154": "O114 1.80, O163 1.96, O128 2.05, O121 2.28, C155 2.00, C159 2.11", "C159": "H160 1.09, H161 1.09, H162 1.10, Al154 2.11", "O163": "H165 0.98, Al154 1.96", "O164": "H166 0.97", "H165": "O163 0.98"}, "bader_charges_e": {"Al154": 2.51, "C159": -0.46, "O163": -0.8, "O164": -0.73, "H165": 0.62}, "gap_eV": {"r²SCAN+rVV10": 2.15, "HSE06-D3(BJ)": 2.98}, "dipole_e_Å": 0.3, "other_bonds_since_the_reactants": "O121–Al154 formed"}, {"state": "the path's end", "is": "a minimum", "energy_eV": -4.79, "lengths_Å": {"Al154–O163": 1.78, "C159–O163": 1.4, "H165–O164": 1.01, "Al154–C159": 2.75, "O163–O164": 2.57, "O163–H165": 1.56}, "bonded_neighbours_Å": {"Al154": "O114 1.75, O163 1.78, O121 1.91, O128 2.40, C155 1.97", "C159": "H160 1.10, H161 1.10, H162 1.10, O163 1.40", "O163": "C159 1.40, Al154 1.78", "O164": "H166 0.96, H165 1.01", "H165": "O164 1.01"}, "bader_charges_e": {"Al154": 2.52, "C159": 0.6, "O163": -1.37, "O164": -1.24, "H165": 0.65}, "gap_eV": {"r²SCAN+rVV10": 4.75, "HSE06-D3(BJ)": 5.44}, "dipole_e_Å": 0.44, "other_bonds_since_the_reactants": "O121–Al154 formed, and O128–Al154 parted"}, {"state": "the surface after the step", "is": "a minimum", "lengths_Å": {"Al154–O163": 1.76, "C159–O163": 1.4, "Al154–C159": 2.83}, "bonded_neighbours_Å": {"Al154": "O114 1.74, O163 1.76, O121 1.93, C155 1.96", "C159": "H160 1.10, H162 1.10, H161 1.10, O163 1.40", "O163": "C159 1.40, Al154 1.76"}, "bader_charges_e": {"Al154": 2.52, "C159": 0.62, "O163": -1.4}, "gap_eV": {"r²SCAN+rVV10": 4.81, "HSE06-D3(BJ)": 5.54}, "band_edges_from_the_vacuum_eV": {"r²SCAN+rVV10": {"highest_filled": -5.77, "lowest_empty": -0.96}, "HSE06-D3(BJ)": {"highest_filled": -6.53, "lowest_empty": -0.99}}, "dipole_e_Å": 0.34, "other_bonds_since_the_reactants": "O121–Al154 formed, and O128–Al154 parted"}, {"state": "the leaving gas", "is": "a molecule of H₂O", "lengths_Å": {"H165–O164": 0.96}, "stiff_vibrations_per_cm": [1642, 3811, 3914], "bonded_neighbours_Å": {"O164": "H166 0.96, H165 0.96", "H165": "O164 0.96"}, "bader_charges_e": {"O164": -1.14, "H165": 0.57}, "homo_lumo_gap_eV": {"r²SCAN+rVV10": 7.22, "HSE06-D3(BJ)": 7.97}}]}, "structures": {"about": "Positions in Å of the reacting groups and the atoms that hold them, with the vacuum along +z. The slab is periodic in its plane, so two bonded atoms may be printed a cell apart. The minima and saddles are r²SCAN+rVV10's.", "the path's start": "O114 1.59 6.57 12.60; O121 0.69 4.33 12.63; O128 3.21 4.68 12.67; Al154 1.92 5.45 14.04; C155 3.06 6.65 15.23; C159 1.86 3.82 15.23; H160 1.67 4.11 16.26; H161 1.13 3.04 14.99; H162 2.85 3.32 15.25; O163 0.10 6.15 14.87; O164 0.24 7.59 15.06; H165 -0.54 6.13 14.10; H166 1.21 7.66 15.02", "the saddle": "O114 1.58 6.60 12.58; O121 0.70 4.33 12.60; O128 3.19 4.67 12.73; Al154 1.92 5.61 14.04; C155 3.21 6.55 15.24; C159 1.41 3.98 15.29; H160 1.49 4.23 16.35; H161 0.51 3.40 15.11; H162 2.29 3.39 14.99; O163 0.27 6.08 14.99; O164 -0.31 7.65 14.97; H165 -0.45 5.78 14.40; H166 0.17 7.91 15.77", "the path's end": "O114 1.59 6.62 12.62; O121 0.67 4.30 12.78; O128 3.17 4.67 12.55; Al154 1.48 5.54 14.00; C155 2.78 4.89 15.33; C159 -0.68 5.09 15.65; H160 -0.94 5.41 16.67; H161 -1.62 4.92 15.10; H162 -0.16 4.13 15.75; O163 0.10 6.06 15.01; O164 -1.38 8.16 14.97; H165 -0.78 7.34 14.99; H166 -1.46 8.45 15.88"}, "run_times": ["search for the lowest product with the learned potential PET-MAD and D3(BJ), 2 runs (166 to 167 atoms): 359 to 655 s each on 16 vCPUs (AMD EPYC, Intel Xeon).", "first guesses at the step's saddles with the learned potential PET-MAD and D3(BJ), 2 runs (166 to 167 atoms): 825 to 844 s each on 16 vCPUs (AMD EPYC).", "relaxations with a learned potential, and not DFT, 3 runs (162 to 166 atoms): 44 to 59 s each on one shared H100.", "checks of the proposed structures with the learned potential PET-MAD and D3(BJ), 3 runs (166 to 167 atoms): 36 to 293 s each on 8 vCPUs (AMD EPYC, Intel Xeon).", "r²SCAN+rVV10 relaxation in our DFT code, with the learned potential PET-MAD choosing the steps, 15 runs (154 to 166 atoms): 33 to 158 s each on 16 vCPUs (AMD EPYC, Intel Xeon).", "r²SCAN+rVV10 single point in our DFT code, with a search for lower electronic states, 18 runs (154 to 166 atoms): 41 to 143 s each on 16 vCPUs (AMD EPYC, Intel Xeon, Intel Xeon 6975P-C).", "r²SCAN+rVV10 relaxation of a molecule in our DFT code, with the learned potential PET-MAD choosing the steps, 3 runs (3 to 13 atoms): 18 to 43 s each on 8 vCPUs (AMD EPYC, Intel Xeon).", "r²SCAN+rVV10 single point of a molecule in our DFT code, with a search for lower electronic states, 3 runs (3 to 13 atoms): 17 to 34 s each on 8 vCPUs (AMD EPYC, AMD EPYC 9755).", "search for the step's paths with the learned potential PET-MAD and D3(BJ) (166 atoms): 12,452 s on 16 vCPUs (Intel Xeon).", "searches for saddles and their ends with a learned potential, and not DFT, 3 runs (166 atoms): 49 to 1,050 s each on one shared H100.", "turning groups about their bonds, with no energies: 4 s on 4 vCPUs (AMD EPYC).", "r²SCAN+rVV10 search for saddles and their ends in our DFT code, with the learned potential PET-MAD choosing the steps (166 atoms): 2,080 s on 16 vCPUs (Intel Xeon).", "rev-vdW-DF2 single point in our DFT code, with a search for lower electronic states, 2 runs (162 to 163 atoms): 59 to 65 s each on 16 vCPUs (AMD EPYC).", "RPBE single point in our DFT code, with a search for lower electronic states, 2 runs (162 to 163 atoms): 48 to 75 s each on 16 vCPUs (AMD EPYC, Intel Xeon).", "HSE06-D3(BJ) single point in our DFT code, with a search for lower electronic states (163 atoms): 22 s on one H100.", "ωB97M-V single point in our DFT code, with a search for lower electronic states (163 atoms): 26 s on one H100.", "rev-vdW-DF2 single point of a molecule in our DFT code, with a search for lower electronic states, 2 runs (3 to 4 atoms): 15 to 53 s each on 8 vCPUs (AMD EPYC, Intel Xeon).", "RPBE single point of a molecule in our DFT code, with a search for lower electronic states, 2 runs (3 to 4 atoms): 8 to 13 s each on 8 vCPUs (AMD EPYC, Intel Xeon).", "HSE06-D3(BJ) single point of a molecule in our DFT code, with a search for lower electronic states, 2 runs (3 to 4 atoms): 15 to 28 s each on 8 vCPUs (AMD EPYC, Intel Xeon).", "ωB97M-V single point of a molecule in our DFT code, with a search for lower electronic states, 2 runs (3 to 4 atoms): 37 to 80 s each on 8 vCPUs (AMD EPYC, Intel Xeon).", "HSE06-D3(BJ) single point in our DFT code, with a search for lower electronic states (162 atoms): 15 s on one H200.", "ωB97M-V single point in our DFT code, with a search for lower electronic states (162 atoms): 23 s on one H200.", "rev-vdW-DF2 single points on 4 structures in our DFT code, with a search for lower electronic states (166 atoms): 206 s on 16 vCPUs (Intel Xeon).", "RPBE single points on 4 structures in our DFT code, with a search for lower electronic states (166 atoms): 215 s on 16 vCPUs (Intel Xeon).", "HSE06-D3(BJ) single points on 4 structures in our DFT code, with a search for lower electronic states (166 atoms): 60 s on one H100.", "ωB97M-V single points on 4 structures in our DFT code, with a search for lower electronic states (166 atoms): 116 s on one H100.", "r²SCAN+rVV10 force constants by finite differences in our DFT code, 5 runs (162 to 166 atoms): 626 to 2,471 s each on 16 vCPUs (AMD EPYC, Intel Xeon).", "r²SCAN+rVV10 force constants by finite differences in our DFT code, 2 runs (3 to 4 atoms): 62 to 101 s each on 8 vCPUs (AMD EPYC, Intel Xeon)."]}